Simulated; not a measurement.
{"formula": "HfC", "space_group": "Fm-3m", "property": "an error bar on a formation energy", "method": {"name": "BEEF-vdW's ensemble, starting from the crystal as relaxed in r²SCAN", "program": "VASP 6.6.1", "settings": {"compare": "elements"}, "run_in": "BEEF-vdW", "as_run": ["Energies in BEEF-vdW, by VASP. Each spread is one standard deviation over its ensemble of functionals, with the structures and densities held.", "The crystal was relaxed again in BEEF-vdW, and its volume grew by 0.8%."], "by_quantity": ["formation energy: BEEF-vdW, with its ensemble's spread"], "in_general": "The crystal, its elements and competing phases are relaxed in BEEF-vdW, a trained functional with an ensemble of variants (Wellendorff et al., 2012). Of our 124 nonmagnetic compounds, 65% had a measured enthalpy within one spread. BEEF-vdW's formation enthalpies were 0.18 eV per atom too shallow for insulators, 0.12 for carbides, nitrides and borides, and about right for intermetallics. The spread misses errors that all variants share, as in NiO. VASP gives the energies, their parts, forces and stresses, and ASE makes the ensemble's members from the parts. Our own scripts step the structures to their minima, take differences between phases, and work out the members' spread and shares."}, "notes": ["Energies in BEEF-vdW, by VASP. Each spread is one standard deviation over its ensemble of functionals, with the structures and densities held.", "It wasn't set against any competing phase."], "structure": {"cell": {"a": 4.641}, "sites": [["Hf", "4a", 0, 0, 0], ["C", "4b", 0.5, 0.5, 0.5]], "relaxed_in": "r²SCAN", "starting_structure": "a calculated one from the Materials Project"}, "values": {"formation_energy_in_BEEF-vdW_in_eV_per_atom": -0.915, "spread_of_the_formation_energy_over_BEEF-vdW's_ensemble_in_eV_per_atom": 0.197}, "notes_on_the_results": {"notes": ["The crystal was relaxed again in BEEF-vdW, and its volume grew by 0.8%.", "Formation energy: −0.915 eV per atom, with a spread of 0.197, from hcp Hf (space group P6_3/mmc) and graphite (space group P6_3/mmc)."], "on_the_method": {"uncertainty_of_the_calculation": {"formation energy": "0.2 eV per atom"}}}, "run_times": {"this_calculation": ["VASP, BEEF-vdW single point (2 atoms, 6×6×6 k-mesh, light settings): 9 s on 16 vCPUs (AMD EPYC).", "The learned potential PET-OMat, finite-difference Hessian to precondition DFT's relaxation, 2 runs (2 atoms): 8 to 9 s each on 4 vCPUs (AMD EPYC).", "VASP, BEEF-vdW relaxation, 2 runs (2 atoms, 3 steps): 28 s (12×12×12 k-mesh) and 44 s (16×16×16 k-mesh) on 16 vCPUs.", "VASP, BEEF-vdW single point with its error ensemble, 3 runs: from 18 s (2 atoms, 16×16×16 k-mesh) to 77 s (2 atoms, 3,179 k-points) on 16 vCPUs (AMD EPYC), summing to 2.1 min.", "Together these used 57 vCPU-minutes."]}}